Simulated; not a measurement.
{"formula": "SrBe3O4", "space_group": "P-62c", "property": "Seebeck coefficient against doping and temperature", "of": {"carriers": "electrons"}, "method": {"name": "Boltzmann equation at a constant relaxation time, on r²SCAN's bands with spin–orbit coupling", "program": "The DFT code and BoltzTraP2 26.3.1", "known_error": "In our only tests with gaps over 1 eV in r²SCAN, on three oxides and TiCoSb, whose gaps reach 2.2 eV, it fell short of all 14 measured coefficients, typically by a third. Our checks add no k-points between the lines that a note describes, so a value can occasionally be off by several times what they show, above all where many bands cross near an edge, as in a supercell."}, "notes": ["Each mass is that of one parabolic band with as many electrons and the same conductivity or Seebeck coefficient.", "The values without an axis are for grains of all orientations side by side.", "While one sign of carrier conducts, the coefficient depends on how the relaxation time changes with energy, and not on its length. The second set of values has scattering in proportion to the density of states, which in doped crystals missed measurements by more, nearly always falling short, and sometimes had the wrong sign.", "Doping only moves the Fermi level in the static crystal's bands, which is crude at 10²¹ per cm³. Phonon drag and polarons are left out, and whether the crystal can be so doped or so heated isn't calculated.", "The remaining notes are on the crystal's structure and ground state.", "The gap in r²SCAN is typically 20 to 30% too narrow, by our tests."], "caution": "Some of these results are doubtful; see the notes after them.", "values": {"net_doping_per_cm3": [1e+18, 1e+19, 1e+20, 1e+21], "seebeck_coefficient_microvolt_per_K": {"300 K": [-406, -215, -69, null], "600 K": [-496, -301, -127, null], "900 K": [-552, -355, -172, null]}, "seebeck_coefficient_with_scattering_by_density_of_states_microvolt_per_K": {"300 K": [-361, -174, -42, null], "600 K": [-447, -252, -85, null], "900 K": [-497, -300, -119, null]}, "seebeck_coefficient_by_axis_microvolt_per_K": {"a": {"300 K": [-407, -216, -70, null], "600 K": [-498, -303, -129, null], "900 K": [-555, -358, -176, null]}, "c": {"300 K": [-404, -212, -67, null], "600 K": [-491, -296, -120, null], "900 K": [-542, -345, -160, null]}}, "conductivity_over_relaxation_time_1e18_per_ohm_m_s": {"300 K": [0.055, 0.54, 5.1, null], "600 K": [0.052, 0.52, 5.0, null], "900 K": [0.05, 0.5, 4.7, null]}, "conductivity_over_relaxation_time_by_axis_1e18_per_ohm_m_s": {"a": {"300 K": [0.059, 0.59, 5.6, null], "600 K": [0.057, 0.57, 5.5, null], "900 K": [0.055, 0.55, 5.3, null]}, "c": {"300 K": [0.046, 0.46, 4.2, null], "600 K": [0.043, 0.43, 3.9, null], "900 K": [0.04, 0.39, 3.7, null]}}, "fermi_level_above_the_conduction_band_bottom_eV": {"300 K": [-0.06, 0.01, 0.15, null], "600 K": [-0.17, -0.04, 0.13, null], "900 K": [-0.3, -0.12, 0.1, null]}, "conductivity_mass_in_electron_masses": {"300 K": [0.52, 0.52, 0.55, null], "600 K": [0.54, 0.54, 0.57, null], "900 K": [0.57, 0.57, 0.59, null]}, "seebeck_mass_in_electron_masses": {"300 K": [0.51, 0.51, 0.51, null], "600 K": [0.51, 0.51, 0.52, null], "900 K": [0.52, 0.53, 0.54, null]}, "highest_power_factor_over_relaxation_time_1e10_W_per_m_K2_s": {"300 K": 2.9, "600 K": 8.0, "900 K": 16}, "doping_at_that_power_factor_per_cm3": {"300 K": 3e+19, "600 K": 9e+19, "900 K": 9e+20}, "seebeck_coefficient_at_that_power_factor_microvolt_per_K": {"300 K": -137, "600 K": -136, "900 K": -72}, "with_a_coefficient_of_at_least_100_microvolt_per_K": {"highest_power_factor_over_relaxation_time_1e10_W_per_m_K2_s": {"900 K": 15}, "doping_at_that_power_factor_per_cm3": {"900 K": 2e+20}, "seebeck_coefficient_at_that_power_factor_microvolt_per_K": {"900 K": -129}}, "gap_of_these_bands_eV": 4.64}, "structure": {"cell": {"a": 4.587, "c": 8.917}, "sites": [["Sr", "2c", "1/3", "2/3", 0.25], ["Be", "2a", 0, 0, 0], ["Be", "4f", "1/3", "2/3", 0.5711], ["O", "2d", "2/3", "1/3", 0.25], ["O", "6g", 0.3344, 0, 0]], "relaxed_in": "r²SCAN", "starting_structure": "a measured one from the Crystallography Open Database"}, "ground_state": {"method": "r²SCAN", "program": "dft", "energy_above_hull_meV_per_atom": 0, "magnetic_order": "none"}, "notes_on_the_results": {"notes": ["The bands have a gap of 4.64 eV, against a gap of 4.65 eV without spin–orbit coupling.", "Within 0.3 eV of their bottom, the conduction bands have minima at Γ (one valley).", "The sums count the calculated bands' states within 1.2 eV of the band edges, with BoltzTraP2's limit on the Fermi function's argument (fd._FD_XMAX) set to 60. For the second set, our script finds the mean squared velocity at each energy in bins of 0.005 meV, on up to eight randomly shifted k-meshes.", "BoltzTraP2 interpolated the bands from 154 k-points that symmetry leaves distinct, and misses further points near the edges by about 1 meV. The crystal's lattice planes lie up to 8.9 Å apart, so each k-point near a band edge was put on a line of 20 across the zone, at right angles to those planes. As a check, the sums were repeated with lines of half as many, and with a Fourier series that is smoother from one line to the next, each time with other random shifts. That changes the given tables of Seebeck coefficients and conductivities by 2% or less, with a coefficient's size taken as at least 86 μV/K and at most 500.", "A null Seebeck coefficient at one doping is where the Fermi level would lie over 0.5 eV beyond the gap, which wasn't calculated.", "The highest power factor is sought among the dopings of 10¹⁷ to 10²¹ per cm³ that give the coefficient the carriers' own sign, and leave the Fermi level within 0.5 eV of the gap. At 900 K it is still rising at one of those limits. At 900 K its coefficient is under 100 μV/K in size, so the carriers' own conduction of heat would leave a poor thermoelectric."]}, "run_times": {"this_property": ["r²SCAN+SOC single point with band energies, 2 runs (16 atoms, 75 k-points): 9 s (bands at 30 k-points) and 14 s (bands at 37 k-points) on 16 vCPUs (AMD EPYC).", "r²SCAN+SOC single point with band energies (16 atoms, 75 k-points, bands at 117 k-points): 3.6 min on 4 vCPUs (Intel Xeon).", "BoltzTraP2, band interpolation and Boltzmann transport, 3 runs (16 atoms, 20 bands): from 14 s (84 irreducible k-points) to 18 s (154 irreducible k-points) on 4 vCPUs (AMD EPYC), summing to 48 s.", "BoltzTraP2, band interpolation and search for valleys (16 atoms, 20 bands, 43 irreducible k-points): 2 s on 4 vCPUs (Intel Xeon).", "Together these used 24 vCPU-minutes."]}}